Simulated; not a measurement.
{"formula": "PrCo3Ga2", "space_group": "P6/mmm", "property": "magnetic moments under pressure", "method": {"name": "r²SCAN, from cells of slightly less and more volume with the shape and atoms relaxed, at 0 K", "program": "our DFT code", "known_error": "In our tests of r²SCAN on three strongly magnetic metals, the net moment's fall with pressure was within 12% of the measured one in two of them, but three times too small in YFe₂, and in 29 crystals whose d ln m/d ln V was 1 or more, another meta-GGA found no magnetic order in half, and typically differed by a factor of two in the rest; none of those tests used our PAW files with 4f in the core."}, "notes": ["The remaining notes are on the crystal's structure and ground state.", "Pr is calculated as trivalent, with its 4f electrons held in the core, so their moment and levels are left out. Its PAW file is pslibrary's, regenerated with an added f projector that was set by agreement with VASP.", "r²SCAN puts the magnetic metals Cr, Fe and Co too low in energy beside many of their compounds, so one that has been made can seem unstable, most of all where that element is among its competing phases.", "r²SCAN can give a metal moments that are too large, or that the real one lacks, and can choose the wrong order."], "structure": {"cell": {"a": 8.956, "c": 4.017}, "sites": [["Pr", "1a", 0, 0, 0], ["Pr", "2d", "1/3", "2/3", 0.5], ["Co", "3f", 0.5, 0, 0], ["Co", "6l", 0.1833, 0.3666, 0], ["Ga", "6k", 0.3061, 0, 0.5]], "relaxed_in": "r²SCAN", "starting_structure": "a calculated one from the Materials Project"}, "values": {"log_moment_slope_with_log_volume": 1.71, "hydrostatic_bulk_modulus_GPa": 118}, "ground_state": {"method": "r²SCAN", "program": "our DFT code", "energy_above_hull_meV_per_atom": 164, "magnetic_order_without_4f_moments": "antiferromagnetic"}, "notes_on_the_results": {"notes": ["With 2% less and more volume (steps of 0.02 in ln V), and the shape and atoms relaxed, in the same magnetic order, the pressure changes by +2.47 and −2.24 GPa, which is a bulk modulus of 118 GPa. Each 1% of volume changes a by 0.30% and c by 0.41%.", "The integral of the spin density's size, which is 0.86 μB per atom, changes by −3.61% when squeezed and by +3.24% when stretched, so d ln m/d ln V is 1.71.", "The remaining notes are on the crystal's structure and ground state.", "Another structure of this formula, one built by analogy with a form of CeCo₃Ga₂, in space group P-62m, lies 22 meV per atom below the crystal."]}, "run_times": {"this_property": ["Our DFT code, r²SCAN relaxation in a fixed cell, 7 runs (36 atoms, 6×6×6 k-mesh, spin-polarised): from 2.0 min (3 steps) to 2.5 min (4 steps) on 16 vCPUs (AMD EPYC), summing to 15 min."]}}